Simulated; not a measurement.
{"reaction": "SnEtCl3 → SnHCl3 + C2H4", "what": "β-Hydride elimination from Et in trichloro(ethyl)tin, in the gas", "ligands": {"Et": "ethyl"}, "about": "Each species is calculated as one uncharged molecule in vacuum, in its lowest form found, whatever its form in a real solid, liquid or vapour. Molecules are chosen to fill series, and some have never been made.", "series": ["β-Hydride elimination from Et in MEtCl3, in the gas", "β-Hydride elimination from X in SnCl3X, in the gas", "β-Hydride elimination from Et in SnEtZ3, in the gas"], "method": {"program": "The DFT code, in Gaussian basis sets, with all electrons and scalar relativity (X2C).", "structures": "Shapes, conformers and spins were searched with the learned potential OrbMol-v2. The lowest few of each spin were then relaxed in PBE0-D3(BJ), which also gave the harmonic vibrations. That used x2c-TZVPPall on C and H, and the energies' basis on other atoms.", "energies": "Single points on those structures, each with a search for lower electronic states, in x2c-TZVPPall (quadruple zeta from K on) with added diffuse functions, and with no counterpoise correction. Open shells are unrestricted, and so is a singlet where that lowers it. Each species has the spin that is lowest in ωB97M-V, which is the main method. ωB97M(2) is a double hybrid.", "CCSD(T)": "On restricted Hartree–Fock orbitals, in x2c-TZVPPall, plus MP2's change on going to x2c-QZVPPall with added diffuse functions. Hf to Hg instead have cc-pwCVTZ-PP and cc-pwCVQZ-PP, with core potentials. The valence is correlated, with any shells just under it, and the rest is frozen. It isn't extrapolated to a complete basis.", "thermal_terms": "An ideal gas at 1 bar, of rigid rotors with PBE0-D3(BJ)'s unscaled harmonic vibrations. The entropy of modes under about 100 cm⁻¹ is damped by Grimme's formula. Only one conformer counts, so entropies and free energies of floppy molecules are rough. All the methods share these terms, and the spin–orbit shift.", "charges_and_bond_orders": "Intrinsic charges and spin populations come from the DFT code's own form of intrinsic atomic orbitals, and bond orders are Wiberg–Mayer indices in similar orbitals.", "spin_orbit_coupling": "Its shift is that of self-consistent two-component PBE0, in a triple-zeta basis with spin–orbit core potentials on heavy atoms. A light degenerate radical has its first-order lowering instead, and a free F, Cl or Br atom has its hydride's shift plus that lowering (an atom's from the DFT code's built-in PBE atom)."}, "check_against_measurements": "This kind of step is unchecked, as the check had no such case. On 16 measured enthalpies of reductive elimination (of H2, CH4, SiH4 or a halogen, mostly from groups 13 and 14), ωB97M-V is off by a mean of 11 kJ/mol (3.7%), and passes the marks that were set beforehand.", "check_of_the_search": "Of 139 random reactions that were searched again, with 2.5 times the effort and other random starts, 0 of 263 species and 2 of 32 saddles came out over 4 kJ/mol lower. The largest fall in a barrier was 41 kJ/mol (13%). The reaction enthalpies moved by a mean of 0.1 kJ/mol (0.04%). That leaves out 1 whose repeat hadn't ended.", "products_less_reactants": {"enthalpy_at_298_K_kJ_per_mol": {"ωB97M-V": 132.1, "PBE0-D3(BJ)": 147.1, "r²SCAN-D4": 139.4, "ωB97M(2)": 135.5, "CCSD(T)": 132.3}, "agreement": "The 5 values agree on its sign. They span 15 kJ/mol, or 11% of ωB97M-V's.", "its_parts_kJ_per_mol": {"ωB97M-V electronic energy": 150.0, "spin–orbit shift": 0.0, "PBE0-D3(BJ) zero-point energy": -19.1, "heating to 298 K": 1.2}, "PBE0-D3(BJ)_entropy_at_298_K_J_per_mol_K": 142, "ωB97M-V_Gibbs_energy_at_1_bar_kJ_per_mol": {"298 K": 90, "500 K": 59, "700 K": 28}, "D3(BJ)_dispersion's_part_of_PBE0's_value_kJ_per_mol": 11.0}, "barrier": {"path": "One step, in the reactant's spin, in which a hydrogen moves from the ligand's β carbon to the centre, through a four-membered ring. No other mechanism was searched, and one may be faster.", "search": "It's the lowest found in 16 tries with the learned potential OrbMol-v2, refined in PBE0-D3(BJ). It was followed downhill to both sides in PBE0-D3(BJ) too.", "check_against_measurements": "This reaction counts as unchecked, as the check had too few cases like it. A check on 9 measured activation energies (of β-hydride elimination from alkyls of B, Al and Ga, and of the decay of SiH4, Si2H6 and GeH4) missed its marks, as only 5 gave a saddle in PBE0. With ωB97M-V added for such saddles, 9 of the same cases give one, and ωB97M-V is off by a mean of 10 kJ/mol (6.3%), and most on Si2H6, whose saddle lies under its products. Its changes between like molecules are 83% off, and too few are clear for a verdict.", "from_the_separate_reactants_to_the_saddle_without_tunnelling": {"enthalpy_at_298_K_kJ_per_mol": {"ωB97M-V": 313.0, "PBE0-D3(BJ)": 309.3, "r²SCAN-D4": 297.5, "ωB97M(2)": 318.2, "CCSD(T)": 317.9}, "agreement": "The 5 values agree on its sign. They span 21 kJ/mol, or 7% of ωB97M-V's.", "its_parts_kJ_per_mol": {"ωB97M-V electronic energy": 328.7, "spin–orbit shift": 0.1, "PBE0-D3(BJ) zero-point energy": -13.7, "heating to 298 K": -2.1}, "PBE0-D3(BJ)_entropy_at_298_K_J_per_mol_K": -18, "ωB97M-V_Gibbs_energy_at_1_bar_kJ_per_mol": {"298 K": 318, "500 K": 320, "700 K": 322}, "D3(BJ)_dispersion's_part_of_PBE0's_value_kJ_per_mol": -2.8}, "saddle_in_PBE0-D3(BJ)": {"imaginary_wavenumber_cm⁻¹": 975, "breaking": [{"bond": "C–H", "length_Å": 1.749, "order": 0.28}, {"bond": "Sn–C", "length_Å": 2.27, "order": 0.54}], "forming": [{"bond": "Sn–H", "length_Å": 1.825, "order": 0.55}], "moving_hydrogen's_intrinsic_charge_e": -0.1, "centre's_intrinsic_charge_e": 1.19, "atoms_Å": "Sn 0.000 0.000 0.000; C -1.477 -1.329 -1.466; C -1.462 0.059 -1.736; H -0.888 -2.007 -2.072; H -0.427 -1.769 -0.138; H -2.284 -1.761 -0.887; H -2.307 0.649 -1.408; H -0.905 0.403 -2.598; Cl -1.798 0.136 1.548; Cl 1.197 1.694 1.062; Cl 1.785 -0.491 -1.490"}}, "rates": {"method": "Transition-state theory for this one path, with no tunnelling or recrossing. It's capped where the step or its reverse would outrun the collisions of hard spheres 5 Å across. It's the forward rate alone, in the high-pressure limit, so a small molecule at a reactor's pressure can be far slower, and a surface far faster. The rates aren't checked against measurements, and an error of 10 kJ/mol changes one 8-fold at 300 °C. The methods share their entropies, whose error can be tenfold too, and isn't in the spread.", "200 °C": {"log10_of_the_rate_per_s": {"ωB97M-V": -22.3, "PBE0-D3(BJ)": -21.9, "r²SCAN-D4": -20.6, "ωB97M(2)": -22.9, "CCSD(T)": -22.9}, "spread_across_methods_in_powers_of_ten": 2.3, "in_ωB97M-V": {"set_by": "the saddle", "ΔH_kJ_per_mol": 313, "log10_of_the_prefactor_of_exp(−ΔH/RT)_per_s": 12.2}}, "300 °C": {"log10_of_the_rate_per_s": {"ωB97M-V": -16.2, "PBE0-D3(BJ)": -15.8, "r²SCAN-D4": -14.7, "ωB97M(2)": -16.6, "CCSD(T)": -16.6}, "spread_across_methods_in_powers_of_ten": 1.9, "in_ωB97M-V": {"set_by": "the saddle", "ΔH_kJ_per_mol": 313, "log10_of_the_prefactor_of_exp(−ΔH/RT)_per_s": 12.3}}, "400 °C": {"log10_of_the_rate_per_s": {"ωB97M-V": -11.8, "PBE0-D3(BJ)": -11.5, "r²SCAN-D4": -10.6, "ωB97M(2)": -12.2, "CCSD(T)": -12.2}, "spread_across_methods_in_powers_of_ten": 1.6, "in_ωB97M-V": {"set_by": "the saddle", "ΔH_kJ_per_mol": 313, "log10_of_the_prefactor_of_exp(−ΔH/RT)_per_s": 12.5}}}, "species": [{"species": "SnEtCl3", "name": "trichloro(ethyl)tin", "formula": "C2H5Cl3Sn", "spin": "singlet", "starts_relaxed": {"by the learned potential": 16, "by DFT, until clearly higher": 3}, "in_PBE0-D3(BJ)": {"bonds_to_the_centre": [{"ligand": "Et", "count": 1, "distances_Å": {"Sn–C": 2.131}, "bond_order": 0.84, "relaxed_force_constant_N_per_m": 208, "ligand's_intrinsic_charge_e": -0.16}, {"ligand": "Cl", "count": 3, "distances_Å": {"Sn–Cl": 2.316}, "bond_order": 0.82, "relaxed_force_constant_N_per_m": 226, "ligand's_intrinsic_charge_e": -0.37}], "angles_degrees": {"C–Sn–Cl": [111, 114], "Cl–Sn–Cl": [106, 107]}, "centre's_charge_e": {"intrinsic": 1.26, "Bader": 1.9}, "dipole_moment_D": 3.79, "highest_filled_level_eV": -8.72, "orbital_gap_eV": 6.72, "zero_point_energy_kJ_per_mol": 180.8, "entropy_at_298_K_J_per_mol_K": 420, "strongest_harmonic_infrared_bands_[cm⁻¹,km/mol]": [[365, 24], [381, 142], [693, 21], [1217, 25], [3050, 17]], "atoms_Å": "Sn 0.000 0.000 0.000; C 1.600 -2.473 -0.761; C 0.977 -1.254 -1.419; H 2.351 -2.193 -0.021; H 0.851 -3.090 -0.263; H 2.092 -3.095 -1.513; H 0.214 -1.517 -2.152; H 1.715 -0.620 -1.912; Cl -1.688 -1.135 1.107; Cl -0.962 1.887 -0.930; Cl 1.473 0.733 1.631"}}, {"species": "SnHCl3", "name": "trichlorohydridotin", "formula": "HCl3Sn", "spin": "singlet", "starts_relaxed": {"by the learned potential": 16, "by DFT, until clearly higher": 3}, "in_PBE0-D3(BJ)": {"bonds_to_the_centre": [{"ligand": "H", "count": 1, "distances_Å": {"Sn–H": 1.694}, "bond_order": 0.86, "relaxed_force_constant_N_per_m": 234, "ligand's_intrinsic_charge_e": -0.12}, {"ligand": "Cl", "count": 3, "distances_Å": {"Sn–Cl": 2.302}, "bond_order": 0.85, "relaxed_force_constant_N_per_m": 241, "ligand's_intrinsic_charge_e": -0.35}], "angles_degrees": {"Cl–Sn–Cl": [107], "Cl–Sn–H": [112]}, "centre's_charge_e": {"intrinsic": 1.18, "Bader": 1.91}, "dipole_moment_D": 2.01, "highest_filled_level_eV": -9.43, "orbital_gap_eV": 7.14, "zero_point_energy_kJ_per_mol": 27.5, "entropy_at_298_K_J_per_mol_K": 344, "strongest_harmonic_infrared_bands_[cm⁻¹,km/mol]": [[130, 10], [379, 12], [391, 166], [550, 106], [1995, 54]], "atoms_Å": "Sn 0.000 0.000 0.000; H 0.403 -1.642 0.093; Cl 0.072 0.768 -2.169; Cl 1.448 1.296 1.235; Cl -2.123 0.397 0.797"}}, {"species": "C2H4", "name": "ethylene", "formula": "C2H4", "smiles": "C=C", "spin": "singlet"}], "run_times": ["search over shapes, conformers and spins, with the learned potential OrbMol-v2, 3 runs (5 to 11 atoms): 14 to 46 s each on 4 vCPUs (AMD EPYC).", "PBE0-D3(BJ) relaxations and vibrations, in the DFT code (11 atoms): 256 s on 8 vCPUs (AMD EPYC).", "single points in four functionals, with PBE0's charges and bond orders, in the DFT code, 2 runs (11 atoms): 89 to 97 s each on 8 vCPUs (AMD EPYC).", "PBE0-D3(BJ) relaxations and vibrations, in the DFT code, 2 runs (5 to 6 atoms): 10 to 169 s each on 4 vCPUs (AMD EPYC).", "single points in four functionals, with PBE0's charges and bond orders, in the DFT code, 2 runs (5 to 6 atoms): 17 to 54 s each on 4 vCPUs (AMD EPYC).", "PBE0 single points without and with spin–orbit coupling, in the DFT code, 4 runs (5 to 11 atoms): 3 to 23 s each on 4 vCPUs (AMD EPYC).", "CCSD(T) in a triple-zeta basis, and MP2 in a quadruple-zeta one, in the DFT code, 2 runs (11 atoms): 98 to 105 s each on 16 vCPUs (AMD EPYC).", "CCSD(T) in a triple-zeta basis, and MP2 in a quadruple-zeta one, in the DFT code (5 atoms): 21 s on 8 vCPUs (AMD EPYC).", "CCSD(T) in a triple-zeta basis, and MP2 in a quadruple-zeta one, in the DFT code (6 atoms): 5 s on 4 vCPUs (AMD EPYC).", "search for the saddle point, with the learned potential OrbMol-v2 (11 atoms): 130 s on 4 vCPUs (AMD EPYC).", "PBE0-D3(BJ) saddle search and vibrations, in the DFT code (11 atoms): 421 s on 8 vCPUs (AMD EPYC)."]}